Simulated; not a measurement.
{"formula": "CuCdF4", "space_group": "I4/mcm", "property": "altermagnetism and spin splitting", "method": {"name": "r²SCAN+U (U = 3 eV on Cu)", "program": "dft", "known_error": "Its classing of a given order agreed with a second analysis for all 137 antiferromagnets in our tests, so it is as sure as the calculated order and structure."}, "notes": ["The remaining notes are on the crystal's structure and ground state.", "In our tests on five chlorides and bromides, the gap in r²SCAN with a U was up to 1.5 eV too narrow. We have tested no fluoride, whose gap may be several eV too narrow.", "r²SCAN+U can choose the wrong magnetic order, or give one to a crystal that really has none."], "values": {"is_altermagnet": false, "largest_spin_moment_within_a_sphere_μB": 0.79, "best_other_order_less_best_altermagnet_meV_per_magnetic_atom": -1.1}, "structure": {"cell": {"a": 5.326, "c": 10.295}, "sites": [["Cu", "4d", 0, 0.5, 0], ["Cd", "4a", 0, 0, 0.25], ["F", "16l", 0.1828, 0.6828, 0.1274]], "relaxed_in": "r²SCAN+U (U = 3 eV on Cu)", "starting_structure": "a measured one from the Crystallography Open Database"}, "ground_state": {"method": "r²SCAN+U", "program": "dft", "energy_above_hull_meV_per_atom": 0, "magnetic_order": "antiferromagnetic"}, "notes_on_the_results": {"notes": ["In the calculated order, spins are parallel out to 3.77 Å, and opposed in all of the Cu–Cu pairs at 5.15 Å and in none at 5.33 Å. The real crystal's pattern can be another.", "It isn't an altermagnet, since a translation takes one spin's atoms to the other's, which makes the two spins' bands the same at every k-point. Of the orders that were searched, the best altermagnet lies 1.1 meV per Cu higher. That compares the best order of each sort on the structure and k-points of the search's rougher runs, and so leaves out what each gains by relaxing."]}}